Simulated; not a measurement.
{"property": "capture of carriers at a defect's level", "host": "β-Ga₂O₃", "formula": "Ga2O3", "space_group": "C2/m", "defect": "In on a site of Ga next to an interstitial O", "symbol": "In_Ga–O_i", "level": "(+1/0)", "lies_on": "site 2 of Ga's 2 kinds (6 O at a mean 2.00 Å in the crystal)", "method": "Every value is calculated by DFT, and not measured, in our plane-wave PAW DFT code. Each is under its method's name: the screened hybrid HSE06; DD-r²SCAN, which is r²SCAN with a share of 1/ε∞ = 0.265 of unscreened exact exchange; the middle-range hybrid HISS; or plain r²SCAN, whose gap is too narrow. The cell has 170 sites, on r²SCAN's lattice, with one mean-value k-point and smooth cutoffs centred on 510 eV (HSE06 and HISS) and 540 eV (DD-r²SCAN and r²SCAN). Each charge's start came from a search of many sites, shapes and spins in r²SCAN and HSE06, on an earlier build. HSE06 relaxed those starts. To find two states that a downhill path joins, one charge's structure is then given the other charge and relaxed. Each method relaxed both states at those spins, and followed each along the line through the minima, with closed shells kept unpolarised. Lower electronic states were searched for at both minima's structures, and not at the other points. The points take a looser SCF tolerance than the default, which moved a test's energy by under 0.2 meV. Where the carrier leaves its orbital on the defect, the difference of the two curves is extended as a straight line. Levels have Kumagai and Oba's correction (Phys. Rev. B 89, 195205), and count from that method's own band edges. The ions beyond the cell are added, as a second vibration that a point charge displaces, to the relaxation energies, Huang–Rhys factors, light, barriers and cross-sections. Cross-sections follow Alkauskas, Yan and Van de Walle (Phys. Rev. B 90, 075202), on each method's anharmonic curves. All take HSE06's electron–phonon coupling with the bands within 26 meV of the edge, uncorrected for the cell's charge, and a point charge's Sommerfeld factor at HSE06's harmonic mean mass. That analysis is by our own code. There is no spin–orbit coupling, dispersion term, vibrational entropy or narrowing of the gap by vibrations.", "lab_check": {"result": "This kind missed most of the marks that were set before it was compared with measurements. Only its levels passed. The figures are HSE06's, mostly for Si, Ge and GaN, and no gate oxide or silicon nitride was checked.", "levels": "Passed in HSE06 and DD-r²SCAN, and missed in the other two. 55 of 57 were found, and missed by 0.13 eV on average (10% of the gap), and by up to 0.67. DD-r²SCAN's missed by 0.13, HISS's by 0.18 and r²SCAN's by 0.28. Differences within a host missed by 0.14 eV, which is 90% of their mean size, though those over 0.2 eV had the right sign in 93% of pairs. The only three in oxides (Ga₂O₃ and ZnO) were all about 0.4 eV too shallow (34 to 71% of their depth). HSE06's gaps of GaN and AlN are 8% too narrow, and the other hybrids' 5 to 16% too wide. Oxides' gaps may be further off.", "relaxation_energies": "Missed. 20 were too large by 0.17 eV on average (53% of the measured mean), as an offset and not a factor, and the other hybrids' were larger still. In GaN about 0.07 eV of that comes from how the measured ones are defined. Changes within a host were good to 28%, and those over 0.1 eV had the right sign in 96% of pairs. Ten phonon energies were 37% too low, largely as they leave out the ions beyond the cell.", "light": "Missed. All 16 energies were too low, by 0.45 eV on average (17%; DD-r²SCAN's missed by 12% and HISS's by 11%) and by up to 1.3 in ZnO, though changes over 0.2 eV within a host all had the right sign. Ten widths in GaN were within 11% on average, but their order was unreliable.", "cross_sections": "Missed badly. 30 of 44 got a value. The 16 that release under three times their relaxation energy were off by a median factor of 10, and by up to 10⁵. The other 14 were off by a median factor of about 6,000, and by up to 10¹⁰ or more, nearly all too low, as were all 7 at attractive centres.", "barriers": "Missed. The cross-sections' own had a value for only 11, which missed by 0.02 eV on average, or as much as their size. Of the 16 classical barriers on the curves, 8 were under 0.1 eV, and the rest were 0.12 to 2.3 eV. So a high barrier or a small cross-section here doesn't show that the real capture is slow."}, "known_error": "A random sample, of 69 levels of 25 defects, was repeated in HSE06 in a cell about twice as large, at one k-point. In gaps over 2 eV the levels moved by 0.3% of the gap on average, the relaxation energies by 1.5% of their mean and the barriers by 5% of theirs. In narrower gaps those were 1.3%, 7% and 27%, the last mostly in a few cases. Cross-sections typically moved under twofold, but at worst by over 10⁵ (in Ge). By the later, fuller set of those repeats, about one in nine distances between the minima, and one in seven Huang–Rhys factors, moved by 10% or more. Searching 26 crossings in all coordinates changed their barriers by about 20% of their mean, and lowered 5 by over 0.1 eV. In a small cell, VASP's HSE06 repeated 172 sums of the two relaxation energies to 0.3% of their mean in the wider gaps, and to 0.5% in the narrower. In one more it ended in another electronic state, and was 55% higher. A barrier that rests on an extended curve is rough. Searching 61 defects again, with three times the random moves, found a lower state at 7 of their 183 stable charges (4%).", "definitions": "Q is the mass-weighted distance along the straight line from the higher charge's minimum (x = 0) to the lower's (x = 1). A charge's relaxation energy is its energy at the other's structure above its own minimum. Its phonon energy is from the cell's curvature along Q about that minimum, and its Huang–Rhys factor counts the phonons in its relaxation. A barrier on the curves is the least classical energy at which the two states meet, with the carrier at its band's edge. Tunnelling or a crossing off the line can make a real activation energy far lower, and a repulsive centre's field adds to it. Marcus's is (released − λ)²/4λ, for the mean relaxation energy λ, where the two are within twofold. A capture is inverted if it releases more than the final charge's relaxation energy. Light's energies are vertical ones, between the level and that band's edge. They're given where they lie in the gap and both charges keep the carrier on the defect, and don't show that it glows. A width is at half height, for a Gaussian. It takes one vibration along the line for all those in the cell, and so is narrower than they would give wherever soft and stiff ones both take part. A cross-section is for direct capture by many phonons alone, into one final structure, and is the coefficient over √(3kT/m), with the density-of-states mass. It leaves out capture through excited or hydrogen-like states, other vibrations, Auger capture and light, so a real one can be far larger. The carrier is taken to be in its band, though many oxides trap holes by themselves. A host's atom between the sites, with an empty site beside it, has sometimes just swung aside by about 1 Å, with its bonds whole. A small v is a vacancy.", "notes_with_values_in_HSE06_unless_they_name_another_method": ["In this host HSE06 traps a hole with no defect, about 0.24 eV from its band's edge. So a defect binds one only by as much as its level is deeper than that.", "Some of these results are doubtful; see the notes after them."], "band_gap_eV": {"HSE06": 4.21, "DD-r²SCAN": 5.54, "HISS": 5.39, "r²SCAN": 3.02}, "level_above_valence_band_eV": {"HSE06": 1.57, "DD-r²SCAN": 2.27, "HISS": 2.15, "r²SCAN": 0.78}, "distance_between_the_minima_u½Å": {"HSE06": 3.72, "DD-r²SCAN": 3.79, "HISS": 3.83, "r²SCAN": 3.39}, "longest_move_of_an_atom_Å": {"HSE06": 0.32, "DD-r²SCAN": 0.32, "HISS": 0.32, "r²SCAN": 0.31}, "part_of_each_relaxation_energy_from_ions_beyond_the_cell_eV": 0.3, "states": [{"charge": 1, "net_spin_μB": 1, "structure_in_HSE06": "One O lies between the sites, with 1 O at 1.33 Å. One In lies on a 6-fold site of Ga, with 7 O at 2.07 to 2.55 Å. Those two atoms are 2.55 Å apart.", "relaxation_is_a_rough_one_from_an_extended_curve_in": "r²SCAN", "relaxation_energy_eV": {"HSE06": 1.43, "DD-r²SCAN": 1.6, "HISS": 1.72, "r²SCAN": 1.09}, "phonon_energy_meV": {"HSE06": 27, "DD-r²SCAN": 28, "HISS": 29, "r²SCAN": 26}, "Huang_Rhys_factor": {"HSE06": 45.0, "DD-r²SCAN": 50.0, "HISS": 53.0, "r²SCAN": 35.0}}, {"charge": 0, "net_spin_μB": 0, "structure_in_HSE06": "One O lies between the sites, with 1 O at 1.43 Å and 2 Ga at 2.15 Å. One In lies on a 6-fold site of Ga, with 7 O at 2.09 to 2.56 Å. Those two atoms are 2.56 Å apart.", "relaxation_energy_eV": {"HSE06": 1.7, "DD-r²SCAN": 1.8, "HISS": 1.88, "r²SCAN": 1.42}, "phonon_energy_meV": {"HSE06": 32, "DD-r²SCAN": 32, "HISS": 33, "r²SCAN": 31}, "Huang_Rhys_factor": {"HSE06": 48.0, "DD-r²SCAN": 50.0, "HISS": 52.0, "r²SCAN": 39.0}}], "electron_capture": {"reaction": "In_Ga–O_i(+1) + e⁻ → In_Ga–O_i(0)", "centre": "attractive", "energy_released_eV": {"HSE06": 2.64, "DD-r²SCAN": 3.27, "HISS": 3.24, "r²SCAN": 2.24}, "Marcus's_barrier_eV": {"HSE06": 0.18, "DD-r²SCAN": 0.36, "HISS": 0.29, "r²SCAN": 0.19}, "emitted_light_eV": {"HSE06": 0.94, "DD-r²SCAN": 1.47, "HISS": 1.36, "r²SCAN": 0.82}, "its_width_at_0_K_eV": {"HSE06": 0.58, "DD-r²SCAN": 0.6, "HISS": 0.61, "r²SCAN": 0.54}, "absorbed_light_that_frees_the_carrier_eV": {"HSE06": 4.06, "DD-r²SCAN": 4.88, "HISS": 4.96}, "doubts_on_the_cross_section": "The coupling along the line is very weak, as it is where symmetry forbids it, so other vibrations, or a band just past the edge, may carry the capture. With the coupling at In_Ga–O_i(+1) instead, HSE06 gives 1.3e-20 cm². An attractive centre often captures much faster through its hydrogen-like states.", "direct_multiphonon_cross_section_at_300_K_cm²": {"HSE06": 1.6e-18, "DD-r²SCAN": 9.3e-21, "HISS": 4.3e-20, "r²SCAN": 2.4e-18}, "its_range_among_the_hybrids_in_decades": 2.2, "in_HSE06": {"coupling_eV_per_u½Å": 0.0008, "coupling_taken_at": "In_Ga–O_i(0)", "Sommerfeld_factor_at_300_K": 7.7, "coefficient_at_300_K_cm³_per_s": 3.6e-11, "cross_section_cm²": {"150 K": 8.7e-19, "450 K": 2.6e-18}, "its_activation_energy_near_300_K_eV": 0.03}}, "hole_capture": {"reaction": "In_Ga–O_i(0) + h⁺ → In_Ga–O_i(+1)", "centre": "neutral", "energy_released_eV": {"HSE06": 1.57, "DD-r²SCAN": 2.27, "HISS": 2.15, "r²SCAN": 0.78}, "barrier_rests_on_an_extended_curve_in": "HSE06, DD-r²SCAN, HISS and r²SCAN", "barrier_on_the_curves_eV": {"HSE06": 0.01, "HISS": 0.04, "r²SCAN": 0.03}, "Marcus's_barrier_eV": {"HSE06": 0.0, "DD-r²SCAN": 0.05, "HISS": 0.02, "r²SCAN": 0.04}, "emitted_light_eV": {"HSE06": 0.14, "DD-r²SCAN": 0.67, "HISS": 0.43}, "its_width_at_0_K_eV": {"DD-r²SCAN": 0.52}, "absorbed_light_that_frees_the_carrier_eV": {"HSE06": 3.27, "DD-r²SCAN": 4.07, "HISS": 4.03, "r²SCAN": 2.21}, "direct_multiphonon_cross_section_at_300_K_cm²": {"HSE06": 4.5e-15, "DD-r²SCAN": 3.5e-16, "HISS": 1.7e-15, "r²SCAN": 1.6e-15}, "its_range_among_the_hybrids_in_decades": 1.1, "in_HSE06": {"coupling_eV_per_u½Å": 0.009, "coupling_taken_at": "In_Ga–O_i(+1)", "Sommerfeld_factor_at_300_K": 1.0, "coefficient_at_300_K_cm³_per_s": 2.7e-08, "cross_section_cm²": {"150 K": 6.7e-15, "450 K": 3.4e-15}, "its_activation_energy_near_300_K_eV": -0.02}}, "agreement_between_methods": {"the_level_lies": {"in the gap's lower half": "HSE06, DD-r²SCAN, HISS and r²SCAN"}, "the_lower_barrier_on_the_curves_is": {"the hole's": "HSE06, DD-r²SCAN, HISS and r²SCAN"}, "the_electron's_capture_is": {"inverted": "HSE06, DD-r²SCAN, HISS and r²SCAN"}, "the_hole's_capture_is": {"inverted": "HSE06, DD-r²SCAN and HISS", "not inverted": "r²SCAN"}, "range_of_λ_among_the_hybrids_as_percent_of_its_mean": 14}, "atoms_in_HSE06": {"orbital_that_takes_the_carrier": "By Löwdin's projections at x = 0.5 and one k-point, which can make like atoms differ, it has 54% on O1 (mostly p), 15% on O2 (mostly p), 10% on O5 (mostly p) and 9% on O4 (mostly p), and 1% on the half of the atoms that is furthest from the defect.", "bonds_and_near_distances_that_change_most_Å_from_+1_to_0": ["Ga2–O1 2.515 → 2.147", "Ga1–O1 2.509 → 2.146", "Ga5–O2 2.243 → 2.101", "O2–Ga4 2.236 → 2.107", "O2–O1 1.327 → 1.430", "Ga6–O9 2.083 → 1.998"], "columns": "atom | place at x = 0, in Å from the defect's middle | move to x = 1, in Å | moments at x = 0 and 1, in μB | Bader charges likewise", "nearest_atoms": ["O1 | 0.80 0.00 -0.99 | -0.22 0.00 -0.23 | 0.60 0.00 | -0.29 -0.69", "In1 | -0.80 0.00 0.99 | 0.02 0.00 -0.05 | 0.00 0.00 | 2.04 2.03", "O2 | 2.11 0.00 -1.21 | -0.11 -0.01 -0.16 | 0.21 0.00 | -0.61 -0.78", "O3 | -2.85 -0.01 0.66 | 0.00 0.00 0.03 | 0.00 0.00 | -1.33 -1.33", "O4 | -0.52 -1.73 -0.19 | -0.06 -0.06 0.08 | 0.07 0.00 | -1.29 -1.33", "O5 | -0.53 1.72 -0.19 | -0.07 0.07 0.08 | 0.07 0.00 | -1.29 -1.33", "O6 | 1.20 0.00 1.81 | 0.00 -0.01 -0.05 | 0.00 0.00 | -1.33 -1.34", "O7 | -0.93 1.61 2.48 | 0.00 0.00 0.03 | 0.00 0.00 | -1.34 -1.34", "O8 | -0.93 -1.61 2.49 | 0.00 0.00 0.02 | 0.00 0.00 | -1.34 -1.34", "Ga1 | -0.91 1.55 -1.98 | 0.12 -0.05 0.06 | 0.00 0.00 | 1.99 2.01", "Ga2 | -0.91 -1.56 -1.97 | 0.13 0.05 0.06 | 0.00 0.00 | 1.99 2.01", "Ga3 | 2.66 0.00 0.74 | -0.12 -0.01 -0.21 | 0.00 0.00 | 1.98 1.98", "O9 | 0.49 1.53 -3.23 | 0.01 0.04 -0.07 | 0.00 0.00 | -1.34 -1.34", "Ga4 | 2.41 1.64 -2.70 | -0.02 -0.04 0.03 | 0.01 0.00 | 2.04 2.04", "Ga5 | 2.41 -1.65 -2.70 | -0.03 0.03 0.03 | 0.01 0.00 | 2.04 2.04", "Ga6 | 0.60 3.04 -4.66 | 0.01 -0.01 0.00 | 0.00 0.00 | 2.05 2.05"]}, "curves_in_HSE06": {"columns": "x | Q in u½Å | the cell's energy in eV above its own minimum, of In_Ga–O_i(+1) | of In_Ga–O_i(0). Brackets mark a point that the curve leaves out, as one charge's electrons are changing their state there or before it, and a dash one that wasn't obtained.", "points": ["-1.46 | -5.44 | 2.598 | (6.529)", "-1.07 | -3.98 | 1.398 | (5.026)", "-0.70 | -2.60 | 0.599 | 3.658", "-0.34 | -1.26 | 0.142 | 2.393", "0.00 | 0.00 | 0.000 | 1.403", "0.25 | 0.93 | 0.076 | 0.822", "0.50 | 1.86 | 0.302 | 0.381", "0.75 | 2.79 | 0.663 | 0.100", "1.00 | 3.72 | 1.130 | 0.000", "1.30 | 4.84 | (1.722) | 0.160", "1.57 | 5.86 | – | 0.621", "1.85 | 6.86 | – | 1.421", "2.12 | 7.88 | – | 2.620"]}, "host_crystal": {"primitive_cell_Å": ["0.0000 3.0398 0.0000", "-1.3888 0.0000 5.6410", "6.1283 -1.5199 0.0022"], "supercell_matrix": [[-2, -2, -1], [-4, 1, 0], [1, -1, -2]], "nearest_image_Å": 12.6, "means_over_directions_in_r²SCAN": {"optical_permittivity": 3.78, "static_permittivity": 11.0, "mean_longitudinal_optical_phonon_meV": 80}, "masses_of_one_band_and_valley_in_HSE06": {"electron": {"density_of_states": 0.27, "harmonic_mean": 0.27}, "hole": {"density_of_states": 3.7, "harmonic_mean": 3.6}}}, "notes_on_the_results": {"notes_with_values_in_HSE06_unless_they_name_another_method": ["This In_Ga–O_i(0) lies 0.10 eV above the lowest that was found at that charge, and so is metastable. The level between the two charges' lowest states is at 1.47 eV from the valence band's edge.", "In the search for starts this pair at +1 and 0 lay above its separated parts at every Fermi level, so there it isn't bound, and would last only while they can't move."]}, "run_times": ["HSE06 relaxation and search for lower electronic states in our DFT code, 4 runs (171 atoms): 27 to 52 s each on one H100.", "HSE06 in our DFT code: both charges' relaxations, the points of both curves, and the searches for lower electronic states (171 atoms): 182 s on one H100.", "HSE06 relaxation of the perfect supercell, and band edges in the primitive cell, in our DFT code (170 atoms): 19 s on one H200.", "HSE06 electron–phonon couplings with the band edges in our DFT code (171 atoms): 180 s on one H100.", "DD-r²SCAN in our DFT code: both charges' relaxations, the points of both curves, and the searches for lower electronic states (171 atoms): 274 s on one H100.", "DD-r²SCAN relaxation of the perfect supercell, and band edges in the primitive cell, in our DFT code (170 atoms): 17 s on one H200.", "HISS in our DFT code: both charges' relaxations, the points of both curves, and the searches for lower electronic states (171 atoms): 279 s on one H100.", "HISS relaxation of the perfect supercell, and band edges in the primitive cell, in our DFT code (170 atoms): 51 s on one H200.", "r²SCAN in our DFT code: both charges' relaxations, the points of both curves, and the searches for lower electronic states (171 atoms): 1,133 s on 32 vCPUs (AMD EPYC 9755).", "r²SCAN relaxation of the perfect supercell, and band edges in the primitive cell, in our DFT code (170 atoms): 20 s on 32 vCPUs (AMD EPYC)."]}